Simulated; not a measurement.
{"formula": "C11H10O4", "space_group": "P-1", "property": "electric field gradients and quadrupole couplings", "method": {"name": "r²SCAN+rVV10", "program": "dft", "known_error": "In our tests on 74 crystals, 83 quadrupole couplings of various elements lay typically 10% from the measured ones, and within 25% four times in five, though small ones can be far off."}, "notes": ["The gradients are for atoms at rest. Vzz is the tensor's principal value of largest size. A coupling is the size of eQVzz/h, for the isotope's tabulated quadrupole moment Q (Stone, IAEA, INDC(NDS)-0833, 2021). A site's number counts its element's sites in the structure's order.", "Our tests had no ²H. Where water or a CH₃, NH₃ or NH₄ group turns, a measured coupling is an average, and can be far smaller.", "The remaining notes are on the crystal's structure and ground state.", "In a crystal of molecules, the gap in r²SCAN+rVV10 was typically 35 to 45% narrower than by G₀W₀ in our tests."], "caution": "Some of these results are doubtful; see the notes after them.", "structure": {"cell": {"a": 4.764, "b": 8.86, "c": 11.639, "alpha": 111.36, "beta": 91.62, "gamma": 95.35}, "sites": [["C", "2i", -0.0072, 0.093, 0.3382], ["C", "2i", 0.0018, 0.27, 0.3571], ["C", "2i", 0.2023, 0.0212, 0.7365], ["C", "2i", 0.2348, 0.685, 0.0337], ["C", "2i", 0.2157, 0.049, 0.4072], ["C", "2i", 0.2237, 0.3247, 0.2856], ["C", "2i", 0.2674, 0.2233, 0.1639], ["C", "2i", 0.3798, 0.4773, 0.3388], ["C", "2i", 0.3852, 0.5645, 0.8449], ["C", "2i", 0.4206, 0.4641, 0.7256], ["C", "2i", 0.4645, 0.2822, 0.102], ["H", "2i", 0.0447, 0.344, 0.4554], ["H", "2i", 0.037, 0.7398, 0.0376], ["H", "2i", 0.2067, 0.7078, 0.6709], ["H", "2i", 0.2012, 0.1488, 0.7506], ["H", "2i", 0.152, 0.103, 0.1204], ["H", "2i", 0.2826, 0.6619, 0.1177], ["H", "2i", 0.3679, -0.0115, 0.7858], ["H", "2i", 0.297, 0.3468, 0.6814], ["H", "2i", 0.3506, 0.5532, 0.4336], ["H", "2i", 0.372, 0.8772, 0.4403], ["O", "2i", 0.2146, 0.5349, 0.9286], ["O", "2i", 0.2139, 0.8927, 0.3867], ["O", "2i", 0.3891, 0.1552, 0.4803], ["O", "2i", 0.4616, 0.792, 0.0163]], "relaxed_in": "r²SCAN+rVV10", "starting_structure": "a measured one from the Crystallography Open Database"}, "values": {"sites": {"C1": {"Vzz_1e21_V_per_m2": 2.41, "asymmetry": 0.89}, "C2": {"Vzz_1e21_V_per_m2": -1.09, "asymmetry": 0.68}, "C3": {"Vzz_1e21_V_per_m2": 3.88, "asymmetry": 0.18}, "C4": {"Vzz_1e21_V_per_m2": -4.74, "asymmetry": 0.99}, "C5": {"Vzz_1e21_V_per_m2": 3.75, "asymmetry": 0.86}, "C6": {"Vzz_1e21_V_per_m2": 2.19, "asymmetry": 0.5}, "C7": {"Vzz_1e21_V_per_m2": 1.6, "asymmetry": 0.29}, "C8": {"Vzz_1e21_V_per_m2": 2.23, "asymmetry": 0.09}, "C9": {"Vzz_1e21_V_per_m2": -3.39, "asymmetry": 0.64}, "C10": {"Vzz_1e21_V_per_m2": 2.05, "asymmetry": 0.27}, "C11": {"Vzz_1e21_V_per_m2": -3.47, "asymmetry": 0.55}, "H1": {"Vzz_1e21_V_per_m2": 2.73, "asymmetry": 0.04, "isotope": "2H", "quadrupole_coupling_size_MHz": 0.189, "highest_NQR_line_MHz": 0.144}, "H2": {"Vzz_1e21_V_per_m2": 2.59, "asymmetry": 0.05, "isotope": "2H", "quadrupole_coupling_size_MHz": 0.179, "highest_NQR_line_MHz": 0.137}, "H3": {"Vzz_1e21_V_per_m2": 2.69, "asymmetry": 0.02, "isotope": "2H", "quadrupole_coupling_size_MHz": 0.186, "highest_NQR_line_MHz": 0.14}, "H4": {"Vzz_1e21_V_per_m2": 2.92, "asymmetry": 0.02, "isotope": "2H", "quadrupole_coupling_size_MHz": 0.202, "highest_NQR_line_MHz": 0.152}, "H5": {"Vzz_1e21_V_per_m2": 2.9, "asymmetry": 0.07, "isotope": "2H", "quadrupole_coupling_size_MHz": 0.2, "highest_NQR_line_MHz": 0.154}, "H6": {"Vzz_1e21_V_per_m2": 2.62, "asymmetry": 0.05, "isotope": "2H", "quadrupole_coupling_size_MHz": 0.181, "highest_NQR_line_MHz": 0.138}, "H7": {"Vzz_1e21_V_per_m2": 2.86, "asymmetry": 0.03, "isotope": "2H", "quadrupole_coupling_size_MHz": 0.197, "highest_NQR_line_MHz": 0.149}, "H8": {"Vzz_1e21_V_per_m2": 2.9, "asymmetry": 0.06, "isotope": "2H", "quadrupole_coupling_size_MHz": 0.2, "highest_NQR_line_MHz": 0.153}, "H9": {"Vzz_1e21_V_per_m2": 2.88, "asymmetry": 0.07, "isotope": "2H", "quadrupole_coupling_size_MHz": 0.199, "highest_NQR_line_MHz": 0.153}, "H10": {"Vzz_1e21_V_per_m2": 2.19, "asymmetry": 0.16, "isotope": "2H", "quadrupole_coupling_size_MHz": 0.152, "highest_NQR_line_MHz": 0.12}, "O1": {"Vzz_1e21_V_per_m2": 17.2, "asymmetry": 0.96, "Vzz_axis": "at 39° to its shortest bond (to C)", "isotope": "17O", "quadrupole_coupling_size_MHz": 10.6, "highest_NQR_line_MHz": 2.83}, "O2": {"Vzz_1e21_V_per_m2": 12.4, "asymmetry": 0.15, "Vzz_axis": "at 47° to the line to its nearest atom, an H", "isotope": "17O", "quadrupole_coupling_size_MHz": 7.65, "highest_NQR_line_MHz": 2.28}, "O3": {"Vzz_1e21_V_per_m2": -13.4, "asymmetry": 0.33, "Vzz_axis": "at 87° to its shortest bond (to C)", "isotope": "17O", "quadrupole_coupling_size_MHz": 8.29, "highest_NQR_line_MHz": 2.44}, "O4": {"Vzz_1e21_V_per_m2": 17.0, "asymmetry": 0.94, "Vzz_axis": "at 38° to its shortest bond (to C)", "isotope": "17O", "quadrupole_coupling_size_MHz": 10.5, "highest_NQR_line_MHz": 2.82}}}, "ground_state": {"method": "r²SCAN+rVV10", "program": "dft", "energy_above_hull_meV_per_atom": 249, "magnetic_order": "none"}, "notes_on_the_results": {"notes": ["By Löwdin's projections, O1's p orbital along the axis of Vzz holds 1.25 electrons, and the two across it 1.72 each on average; O3's p orbital along the axis of Vzz holds 1.81 electrons, and the two across it 1.49 each on average; O4's p orbital along the axis of Vzz holds 1.26 electrons, and the two across it 1.72 each on average. These counts move charge from anions to cations, so they compare only between sites with like neighbours, and to about 0.03 electron. In our tests such counts followed large changes of a gradient, but not always those of about 10%.", "Where the asymmetry is near 1, Vzz's sign and axis say little.", "The remaining notes are on the crystal's structure and ground state.", "Its volume ends 6% smaller than in the measured structure from which it began. The calculation leaves out thermal and zero-point expansion."]}, "run_times": {"this_property": ["r²SCAN+rVV10 single point with electric field gradients (50 atoms, 96 k-points): 22 s on 16 vCPUs (AMD EPYC).", "r²SCAN+rVV10 single point (50 atoms, 96 k-points): 33 s on 16 vCPUs (AMD EPYC).", "Together these used 15 vCPU-minutes."]}}